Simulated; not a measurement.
{"formula": "SrMo2H8", "space_group": "Cm", "property": "band gap", "method": {"name": "HSE06, without phonons or spin–orbit coupling", "program": "dft", "known_error": "In our tests HSE06 closed several narrow gaps, of up to 0.3 eV, and an optical one of 0.75 eV. A zero can also be false where the real crystal has a lower symmetry."}, "values": {"band_gap_eV": 0.0}, "structure": {"cell": {"a": 4.722, "b": 8.796, "c": 5.052, "beta": 90.61}, "sites": [["Sr", "2a", 0, 0, 0], ["Mo", "4b", 0.0185, 0.319, 0.4871], ["H", "2a", 0.4177, 0, 0.3241], ["H", "2a", 0.5623, 0, 0.7], ["H", "4b", 0.0119, 0.3162, 0.1462], ["H", "4b", 0.2073, 0.188, 0.7085], ["H", "4b", 0.3874, 0.3678, 0.3984]], "relaxed_in": "r²SCAN", "starting_structure": "a calculated one from the Alexandria database"}, "ground_state": {"method": "r²SCAN", "program": "dft", "energy_above_hull_meV_per_atom": 55, "band_gap_eV": 0.0, "magnetic_order": "none"}, "run_times": {"this_property": ["HSE06 single point with band energies (11 atoms, 162 k-points, bands at 6 k-points): 34 s on 16 vCPUs (Intel Xeon).", "HSE06 single point (11 atoms, 162 k-points): 11 s on 16 vCPUs (AMD EPYC).", "Together these used 12 vCPU-minutes."]}}